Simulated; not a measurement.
{"formula": "La3Ag9Al2", "space_group": "Immm", "property": "Bader charges", "method": {"name": "r²SCAN, with Bader's analysis of the density", "program": "our DFT code", "known_error": "In our tests on over 100 crystals, our DFT code's and VASP's mean charges of an element differed by 0.01 e in the median, and by about 0.3 e at most, in perchlorates, where our DFT code's match a calculation with all the electrons."}, "notes": ["Sites are numbered by element in the order of the structure's list, and are given only where an element's atoms differ by 0.05 e or more.", "A Bader charge is not an oxidation state: in a salt it's usually smaller, and in an alloy it also counts how the atoms share the space.", "Our own script averages the atoms' charges, and gives any maximum of the density on a bond between two like atoms of a non-metal or metalloid to those atoms.", "Electrons between the atoms, as in an electride, count as an atom's unless the density has a maximum there."], "values": {"mean_charges_e": {"La": 1.52, "Ag": -0.66, "Al": 0.66}, "charges_of_unlike_sites_e": {"La1": 1.57, "La2": 1.5, "Ag1": -0.49, "Ag2": -0.6, "Ag3": -0.75}, "mean_basin_volumes_Å3": {"La": 23.3, "Ag": 22.7, "Al": 15.3}}, "structure": {"cell": {"a": 4.656, "b": 9.916, "c": 13.218}, "sites": [["La", "2a", 0, 0, 0], ["La", "4i", 0, 0, 0.3028], ["Ag", "2d", 0.5, 0, 0.5], ["Ag", "8l", 0, 0.2801, 0.1235], ["Ag", "8l", 0, 0.3597, 0.3342], ["Al", "4h", 0, 0.206, 0.5]], "relaxed_in": "r²SCAN", "starting_structure": "a calculated one from the Alexandria database"}, "ground_state": {"method": "r²SCAN", "program": "our DFT code", "energy_above_hull_meV_per_atom": 68, "magnetic_order": "none"}, "run_times": {"this_property": ["Our DFT code, r²SCAN single point with Bader charges (14 atoms, 288 k-points): 23 s on 16 vCPUs (Intel Xeon)."]}}